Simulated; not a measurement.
{"formula": "GeS", "space_group": "Pnma", "property": "point defect", "of": {"defect": "interstitial H"}, "method": {"name": "r²SCAN+rVV10 supercell at one k-point, searched from several starting structures in PBEsol, corrected for its size, and set against HSE06's band edges", "program": "VASP 6.6.1, with our DFT code for the band edges and the permittivity, and pydefect 0.10.1 for the correction", "known_error": "Hydrogen's levels were 0.07 eV from measured ones on average in eight semiconductors; formation energies were 0.5 eV off for Schottky and Frenkel pairs, nearly all in halides, and a like calculation of neutral oxygen vacancies was 0.8 eV off."}, "notes": ["Charges from +1 to −1 were calculated, in a supercell of 48 atoms whose images lie 9.6 Å apart. There, at one mean-value k-point, away from Γ, VASP relaxed twelve defect structures with PBEsol, and then, with r²SCAN+rVV10, the best at each charge that the defect held. A relaxation stops, often at its first step in the second functional, once it is predicted to gain under 4 meV more in the first or 8 meV in the second, and that gain is counted. One that runs out of steps may have up to 50 meV left. The size correction (after Kumagai and Oba) uses a static permittivity of 16 to 20 by axis.", "H₂ is taken as no richer than at 1000 K and 1 bar, and all else is at 0 K. Steam and hydrogen's other gaseous compounds are counted only as solids at 0 K, so in a crystal that hydrogen reduces easily the true formation energy is higher.", "Only the nearest neighbours are listed, so longer bonds may be left out.", "The remaining notes are on the crystal's structure and ground state.", "The gap in r²SCAN+rVV10 is typically 20 to 30% too narrow, by our tests."], "caution": "Some of these results are doubtful; see the notes after them.", "values": {"host_band_gap_eV": 1.69, "stable_charges": [1, -1], "further_charges_may_be_stable": true, "transition_levels": [{"charges": "+1/-1", "above_valence_band_eV": 1.02, "below_conduction_band_eV": 0.67}], "formation_energy_with_fermi_level_at_valence_band_top_eV": {"+1": 0.56, "-1": 2.6}, "formation_energy_with_fermi_level_in_mid_gap_eV": 1.41, "growth_for_these_energies": {"favours_the_defect": "most", "chemical_potentials_from_elements_at_0_K_eV": {"H": -0.71}, "in_equilibrium_with": ["H₂ gas at 1000 K and 1 bar"]}}, "structure": {"cell": {"a": 10.573, "b": 3.605, "c": 4.424}, "sites": [["Ge", "4c", 0.1244, 0.25, 0.1302], ["S", "4c", 0.3476, 0.25, 0.9902]], "relaxed_in": "r²SCAN+rVV10", "starting_structure": "a measured one from the Crystallography Open Database"}, "ground_state": {"method": "r²SCAN+rVV10", "program": "our DFT code", "energy_above_hull_meV_per_atom": 20, "magnetic_order": "none"}, "notes_on_the_results": {"notes": ["Aligned by the mean electrostatic potential, HSE06's valence-band top lies 0.20 eV below r²SCAN+rVV10's, and its conduction-band bottom 0.21 eV above r²SCAN+rVV10's, whose gap is 1.28 eV with the supercell's settings. Unless it is said below, a deep level stays put while those edges move, so its depth changes by that edge's shift.", "The level (+1/−1) is where those two charges cross, but the charge 0 may be stable between them, since the search for a trapped electron found only one that has at most a quarter of its orbital on any one atom, and whose depth this method can't give. The charge of −1 may not be stable at all, since the state at a charge of 0 may lie lower.", "At a charge of +1, it has 1 Ge at 1.55 Å. At a charge of −1, it has 2 Ge at 1.73 Å.", "These further numbers aren't settled. A state at a charge of 0 isn't counted, since a carrier might trap itself more deeply. If it is counted, then by r²SCAN+rVV10's own states, at +1, 0 and −1, the metastable (+1/0) lies 0.00 eV below the conduction-band bottom. At a charge of 0 the search for a trapped electron found one that is bound by 0.18 eV, but only 18% of it lies on its leading atom. The distortion that traps the electron costs 0.92 eV, so that its light would peak at 0.59 eV."]}, "run_times": {"this_property": ["Our DFT code, r²SCAN single point, 2 runs (8 atoms): 4 s (60 k-points) and 7 s (240 k-points) on 4 vCPUs (AMD EPYC).", "Our DFT code, r²SCAN single point with band energies, 3 runs (8 atoms): from 4 s (60 k-points, bands at 14 k-points) to 10 s (60 k-points, bands at 100 k-points) on 4 vCPUs (AMD EPYC), summing to 21 s.", "Our DFT code, HSE06 single point with band energies (8 atoms, 96 k-points, bands at 3 k-points): 56 s on 16 vCPUs (AMD EPYC).", "Our DFT code, r²SCAN DFPT Γ-point phonons, permittivity and Born charges with their ground state (8 atoms, 120 k-points, 576-point k-mesh for the density and further k-points of its own for the field's response): 55 s on 16 vCPUs (AMD EPYC).", "pydefect, finite-size charge corrections, 15 runs: 2 to 3 s each on 4 vCPUs (AMD EPYC), summing to 37 s.", "Its runs, timed or not, include those on the perfect crystal, and any on an element, but not those behind its hull of competing phases."]}}